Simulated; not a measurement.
{"formula": "CoZn4", "space_group": "I4/m", "property": "magnetic moments under pressure", "method": {"name": "r²SCAN, from cells of slightly less and more volume with the shape and atoms relaxed, at 0 K", "program": "dft", "known_error": "In our tests of r²SCAN on three strongly magnetic metals, the net moment's fall with pressure was within 12% of the measured one in two of them, but three times too small in YFe₂, and in 29 crystals whose d ln m/d ln V was 1 or more, another meta-GGA found no magnetic order in half, and typically differed by a factor of two in the rest."}, "notes": ["The remaining notes are on the crystal's structure and ground state.", "r²SCAN puts the magnetic metals Cr, Fe and Co too low in energy beside many of their compounds, so one that has been made can seem unstable, most of all where that element is among its competing phases.", "r²SCAN can give a metal moments that are too large, or that the real one lacks, and can choose the wrong order."], "values": {"log_moment_slope_with_log_volume": 1.23, "hydrostatic_bulk_modulus_GPa": 119}, "structure": {"cell": {"a": 6.089, "c": 3.496}, "sites": [["Co", "2a", 0, 0, 0], ["Zn", "8h", 0.2082, 0.4002, 0]], "relaxed_in": "r²SCAN", "starting_structure": "a calculated one from the Alexandria database"}, "ground_state": {"method": "r²SCAN", "program": "dft", "energy_above_hull_meV_per_atom": 40, "magnetic_order": "ferromagnetic"}, "notes_on_the_results": {"notes": ["With 2% less and more volume (steps of 0.02 in ln V), and the shape and atoms relaxed, in the same magnetic order, the pressure changes by +2.52 and −2.25 GPa, which is a bulk modulus of 119 GPa. Each 1% of volume changes a by 0.41% and c by 0.19%.", "The integral of the spin density's size, which is 0.32 μB per atom, changes by −2.33% when squeezed and by +2.59% when stretched, so d ln m/d ln V is 1.23. The net moment changes by −0.005 and +0.011 μB per formula unit."]}, "run_times": {"this_property": ["r²SCAN relaxation in a fixed cell, 7 runs (5 atoms, 1,296 k-points, spin-polarised): from 10 s (1 step) to 18 s (3 steps) on 16 vCPUs, summing to 96 s."]}}